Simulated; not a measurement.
{"formula": "K2V3O8", "space_group": "P4bm", "property": "a calculation that gave no result", "of": {"calculation": "a switching path"}, "method": {"name": "a switching path, for the crystal as relaxed in r²SCAN+U (U = 1 eV on V)", "program": "The DFT code for the ground state"}, "notes": ["The remaining notes are on the crystal's structure and ground state.", "r²SCAN+U can choose the wrong magnetic order, or give one to a crystal that really has none.", "A U can give moments to a compound with one d electron that really has none, as it does the metal SrVO₃, and VO₂, whose ions really pair."], "caution": "The crystal's structure or ground state is in some doubt; see the notes after the results.", "structure": {"cell": {"a": 8.872, "c": 5.282}, "sites": [["K", "4c", 0.1691, 0.6691, 0], ["V", "2a", 0, 0, 0.461], ["V", "4c", 0.3659, 0.8659, 0.4685], ["O", "2a", 0, 0, 0.7639], ["O", "2b", 0.5, 0, 0.3465], ["O", "4c", 0.3693, 0.8693, 0.7777], ["O", "8d", 0.0866, 0.1921, 0.3533]], "relaxed_in": "r²SCAN+U (U = 1 eV on V)", "starting_structure": "a calculated one from the Materials Project"}, "ground_state": {"method": "r²SCAN+U", "program": "dft", "energy_above_hull_meV_per_atom": 0, "magnetic_order": "ferromagnetic", "kind_of_order_is_decided_in_this_method": false}, "notes_on_the_results": {"notes": ["The polarisation would be the change from a reference, a non-polar structure halfway to the reversed crystal, and each one that DFT was given couldn't be relaxed, or changed too far as it relaxed.", "The remaining notes are on the crystal's structure and ground state.", "The magnetic order is undecided, since the lowest states are too close to rank with confidence."]}, "run_times": {"this_calculation": ["r²SCAN+U relaxation, 4 runs (26 atoms, spin-polarised): from 17 s (72 k-points, 3 steps) to 49 s (24 k-points, 14 steps) on 16 vCPUs (AMD EPYC), summing to 2.1 min.", "r²SCAN+U single point, 2 runs (26 atoms, 112 k-points, spin-polarised): 22 to 23 s each on 16 vCPUs (AMD EPYC).", "Together these used 46 vCPU-minutes."]}}